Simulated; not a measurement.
{"formula": "La5YBi6", "space_group": "C2/m", "property": "Bader charges", "method": {"name": "r²SCAN+rVV10, with Bader's analysis of the density", "program": "our DFT code", "known_error": "In our tests on over 100 crystals, our DFT code's and VASP's mean charges of an element differed by 0.01 e in the median, and by about 0.3 e at most, in perchlorates, where our DFT code's match a calculation with all the electrons."}, "notes": ["A Bader charge is not an oxidation state: in a salt it's usually smaller, and in an alloy it also counts how the atoms share the space.", "Our own script averages the atoms' charges, and gives any maximum of the density on a bond between two like atoms of a non-metal or metalloid to those atoms.", "Electrons between the atoms, as in an electride, count as an atom's unless the density has a maximum there.", "The values leave out spin–orbit coupling."], "values": {"mean_charges_e": {"La": 1.55, "Y": 1.72, "Bi": -1.58}, "mean_basin_volumes_Å3": {"La": 25.0, "Y": 18.5, "Bi": 47.1}}, "structure": {"cell": {"a": 8.049, "b": 13.941, "c": 8.051, "beta": 109.48}, "sites": [["La", "2a", 0, 0, 0], ["La", "4g", 0, 0.3312, 0], ["La", "4h", 0, 0.166, 0.5], ["Y", "2d", 0, 0.5, 0.5], ["Bi", "4i", 0.2562, 0, 0.7474], ["Bi", "8j", 0.2448, 0.3366, 0.7451]], "relaxed_in": "r²SCAN+rVV10", "starting_structure": "a calculated one from the Alexandria database"}, "ground_state": {"method": "r²SCAN+rVV10", "program": "our DFT code", "energy_above_hull_meV_per_atom": 8, "magnetic_order": "none"}, "notes_on_the_results": {"notes": ["The remaining notes are on the crystal's structure and ground state.", "Spin–orbit coupling takes the ground state's density of states at the Fermi level from 0.09 to 0.17 per eV per atom."]}, "run_times": {"this_property": ["Our DFT code, r²SCAN+rVV10 single point with Bader charges (12 atoms, 6×6×6 k-mesh): 33 s on 16 vCPUs (AMD EPYC)."]}}